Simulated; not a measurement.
{"formula": "Cu3Mg(OH)6Cl2", "space_group": "P-3m1", "property": "sound speeds, the Debye temperature, and rough estimates of the thermal conductivity", "method": {"name": "Christoffel's equation for sound, starting from the crystal as relaxed in LDA", "program": "dft", "run_in": "LDA", "by_quantity": ["Debye temperature, longitudinal speed of sound, transverse speed of sound: LDA, from the elastic constants"], "in_general": "The elastic constants, from strained cells in the ground state's own method, give the speeds and the Debye temperature. Cahill's model gives the conductivity of a glass, and Slack's formula a rough one for the crystal, with no scattering calculated and the anharmonicity guessed from Poisson's ratio. In our test on 51 measured crystals, with r²SCAN's elastic constants, Slack's was typically off by a factor of 2.6, either way. The ground state's own program gives the stresses. Our own scripts fit the elastic constants to them, and apply the published formulas.", "caveats": ["LDA has no long-range dispersion forces, so any speed that rests on contacts between neutral layers, chains or molecules is unsure."]}, "notes": ["LDA has no long-range dispersion forces, so any speed that rests on contacts between neutral layers, chains or molecules is unsure."], "values": {"longitudinal_sound_speed_of_a_polycrystal_in_km/s": 5.18, "shear_sound_speed_of_a_polycrystal_in_km/s": 2.88, "Debye_mean_of_the_sound_speeds_in_km/s": 3.19, "highest_sound_speed_in_any_direction_in_km/s": 5.69, "lowest_sound_speed_in_any_direction_in_km/s": 2.6, "acoustic_impedance_of_a_polycrystal_in_MRayl": 18.4, "Debye_temperature_from_the_elastic_constants_in_K": 440, "least_lattice_thermal_conductivity_at_300_K_by_Cahill's_model_in_W/(m_K)": 1.14, "lattice_thermal_conductivity_at_300_K_by_Slack's_formula_in_W/(m_K)": 2.3}, "structure": {"cell": {"a": 6.1, "c": 5.61}, "sites": [["Cu", "3e", 0.5, 0, 0], ["Mg", "1a", 0, 0, 0], ["O", "6i", 0.1761, 0.8239, 0.1597], ["H", "6i", 0.2049, 0.7951, 0.3288], ["Cl", "2d", "1/3", "2/3", 0.6154]], "relaxed_in": "LDA", "starting_structure": "a measured one from the Crystallography Open Database"}, "notes_on_the_results": {"notes": ["Sound, from the elastic constants by the DFT code's LDA: in a polycrystal 5.18 km/s lengthwise and 2.88 in shear, from a bulk modulus of 56.1 GPa, a shear modulus of 29.6 GPa and a density of 3.56 g/cm³. Its acoustic impedance is 18.4 MRayl.", "The three waves' speeds in km/s are 5.68, 3.21 and 2.60 along a; 4.59, 2.62 and 2.62 along c. Over all directions they range from 2.60 to 5.69.", "Debye temperature: 440 K, from a mean speed of 3.19 km/s, which is over the single crystal's directions and weights the slowest waves most.", "Cahill's model gives 1.14 W/(m K) at 300 K for the conductivity that its lattice would have as a glass, which is roughly the least that it could have.", "Slack's formula gives 2.3 W/(m K) at 300 K, for 18 atoms in the primitive cell and a Grüneisen parameter of 1.63, which is only guessed from Poisson's ratio, 0.28. No scattering of phonons was calculated."]}, "run_times": {"this_calculation": ["LDA relaxation in a fixed cell for the elastic constants, 9 runs (36 atoms, 360 k-points, spin-polarised): from 4.0 min (1 step) to 29 min (8 steps) on 16 vCPUs, summing to 1.7 h."]}}